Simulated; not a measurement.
{"formula": "CdSe2O5", "space_group": "C2/c", "property": "Seebeck coefficient against doping and temperature", "of": {"carriers": "electrons"}, "method": {"name": "Boltzmann equation at a constant relaxation time, on HSE06's bands with spin–orbit coupling, as our own script fitted them to its levels and r²SCAN's", "program": "The DFT code and BoltzTraP2 26.3.1", "known_error": "In our only tests with gaps over 1 eV in r²SCAN, on three oxides and TiCoSb, whose gaps reach 2.2 eV, it fell short of all 14 measured coefficients, typically by a third."}, "notes": ["BoltzTraP2 interpolated the bands from 270 k-points that symmetry leaves distinct, and misses further points near the edges by about 2 meV.", "Each mass is that of one parabolic band with as many electrons and the same conductivity or Seebeck coefficient.", "The values without an axis are for grains of all orientations side by side. In so low a symmetry the axes are the conductivity's principal ones, which are found anew at each doping and temperature.", "While one sign of carrier conducts, the coefficient depends on how the relaxation time changes with energy, and not on its length. The second set of values has scattering in proportion to the density of states, which in doped crystals missed measurements by more, nearly always falling short, and sometimes had the wrong sign.", "The highest power factor is sought among the dopings of 10¹⁷ to 10²¹ per cm³ that give the coefficient the carriers' own sign, and leave the Fermi level within 0.5 eV of the gap.", "Doping only moves the Fermi level in the static crystal's bands, which is crude at 10²¹ per cm³. Phonon drag and polarons are left out, and whether the crystal can be so doped or so heated isn't calculated.", "The remaining notes are on the crystal's structure and ground state.", "The gap in r²SCAN is typically 20 to 30% too narrow, by our tests."], "structure": {"cell": {"a": 8.116, "b": 11.36, "c": 6.063, "beta": 119.63}, "sites": [["Cd", "4e", 0, 0.0869, 0.25], ["Se", "8f", 0.1449, 0.3576, 0.1197], ["O", "4e", 0, 0.4149, 0.25], ["O", "8f", 0.1596, 0.0657, 0.6826], ["O", "8f", 0.2002, 0.2212, 0.2302]], "relaxed_in": "r²SCAN", "starting_structure": "a measured one from the Crystallography Open Database"}, "values": {"net_doping_per_cm3": [1e+18, 1e+19, 1e+20, 1e+21], "seebeck_coefficient_microvolt_per_K": {"300 K": [-573, -376, -185, -55], "600 K": [-662, -464, -269, -101], "900 K": [-713, -515, -318, -134]}, "seebeck_coefficient_with_scattering_by_density_of_states_microvolt_per_K": {"300 K": [-529, -332, -142, 5], "600 K": [-604, -406, -210, -33], "900 K": [-655, -456, -259, -74]}, "seebeck_coefficient_by_axis_microvolt_per_K": {"best conducting": {"300 K": [-575, -377, -187, -54], "600 K": [-660, -462, -266, -90], "900 K": [-703, -505, -307, -116]}, "second": {"300 K": [-559, -361, -168, -42], "600 K": [-644, -446, -252, -116], "900 K": [-715, -517, -322, -159]}, "third": {"300 K": [-621, -423, -229, -78], "600 K": [-716, -518, -321, -125], "900 K": [-754, -556, -357, -158]}}, "conductivity_over_relaxation_time_1e18_per_ohm_m_s": {"300 K": [0.021, 0.21, 2.0, 14], "600 K": [0.016, 0.16, 1.6, 11], "900 K": [0.012, 0.12, 1.1, 8.9]}, "conductivity_over_relaxation_time_by_axis_1e18_per_ohm_m_s": {"best conducting": {"300 K": [0.039, 0.39, 3.8, 27], "600 K": [0.03, 0.3, 2.9, 21], "900 K": [0.022, 0.22, 2.1, 16]}, "second": {"300 K": [0.019, 0.19, 1.8, 8.3], "600 K": [0.013, 0.13, 1.2, 7.6], "900 K": [0.0089, 0.089, 0.86, 6.7]}, "third": {"300 K": [0.0046, 0.047, 0.51, 6.1], "600 K": [0.0055, 0.055, 0.55, 5.3], "900 K": [0.005, 0.05, 0.5, 4.5]}}, "fermi_level_above_the_conduction_band_bottom_eV": {"300 K": [-0.11, -0.05, 0.02, 0.15], "600 K": [-0.29, -0.17, -0.04, 0.12], "900 K": [-0.49, -0.31, -0.12, 0.08]}, "conductivity_mass_in_electron_masses": {"300 K": [1.3, 1.4, 1.4, 2.0], "600 K": [1.7, 1.8, 1.8, 2.5], "900 K": [2.4, 2.4, 2.5, 3.1]}, "seebeck_mass_in_electron_masses": {"300 K": [1.9, 1.9, 1.8, 1.9], "600 K": [1.8, 1.8, 1.8, 1.8], "900 K": [1.8, 1.8, 1.8, 1.7]}, "highest_power_factor_over_relaxation_time_1e10_W_per_m_K2_s": {"300 K": 7.1, "600 K": 14, "900 K": 18}, "doping_at_that_power_factor_per_cm3": {"300 K": 2e+20, "600 K": 4e+20, "900 K": 5e+20}, "seebeck_coefficient_at_that_power_factor_microvolt_per_K": {"300 K": -154, "600 K": -167, "900 K": -183}, "gap_of_these_bands_eV": 4.55}, "ground_state": {"method": "r²SCAN", "program": "dft", "energy_above_hull_meV_per_atom": 0, "magnetic_order": "none"}, "notes_on_the_results": {"notes": ["The bands are r²SCAN's, corrected by a fit to HSE06's own levels at 38 k-points. Near the edges the fit misses a point that is left out of it by about 3 meV, on average.", "The bands have a gap of 4.55 eV, against a gap of 3.57 eV in r²SCAN with spin–orbit coupling.", "Within 0.3 eV of their bottom, the conduction bands have minima at Γ (one valley)."]}, "run_times": {"this_property": ["r²SCAN+SOC single point with band energies, 7 runs (16 atoms, 45 k-points): from 14 s (bands at 16 k-points) to 41 s (bands at 75 k-points) on 16 vCPUs (AMD EPYC), summing to 3.1 min.", "Gaussian-process model of a hybrid's correction to the bands, 3 runs: 1 to 2 s each on 4 vCPUs (AMD EPYC), summing to 4 s.", "HSE06+SOC single point with band energies, 3 runs (16 atoms, 16 k-points, light settings): from 1.7 min to 1.8 min (both of those: bands at 9 k-points) on 16 vCPUs (AMD EPYC), summing to 5.2 min.", "BoltzTraP2, band interpolation and Boltzmann transport (16 atoms, 11 bands, 270 irreducible k-points): 5 s on 4 vCPUs (AMD EPYC).", "BoltzTraP2, band interpolation and search for valleys (16 atoms, 11 bands, 270 irreducible k-points): 2 s on 4 vCPUs (AMD EPYC).", "Together these used 2.2 vCPU-hours."]}}